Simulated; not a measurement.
{"material": "AlN with Ca on 8.33% of the cation sites and Ti on 8.33% of the cation sites, as a (0001) film at +2% biaxial strain", "series": ["AlN with 4 X on cation sites and 4 Ti on cation sites, in a cell of 48 formula units, as a film at +2% strain: the element X changes", "AlN with 4 Ca on cation sites and 4 Ti on cation sites, in a cell of 48 formula units, as a film: the strain changes", "AlN with 4 Ca on cation sites and 4 X on cation sites, in a cell of 48 formula units, as a film at +2% strain: the element X changes", "AlN with n Ca on cation sites and n Ti on cation sites, in a cell of 48 formula units, as a film at +2% strain: the number n changes"], "method": "Plane-wave PAW DFT in our DFT code, with static nuclei, in a neutral periodic cell of 48 formula units, Al40Ca4Ti4N48. Structures were searched with the learned potential PET-MAD, which also proposed the steps, and relaxed on r²SCAN+rVV10's forces at the k-point (¼, ¼, ¼). Values in r²SCAN, PBEsol and LDA are each relaxed again in that functional, on its own lattice, and HSE06's are single points on the r²SCAN+rVV10 structures. Energies, gaps and charges are taken on four k-points that include Γ, after a search for lower electronic states, which also tries spin in the main method, and in the others if the gap is narrow. A gap is between the last filled and the first empty level there, a defect's included. The smooth cutoff is centred at 570 eV, or 510 eV in HSE06. The film is a bulk cell with no surfaces, whose plane is held at this strain from the same composition's stress-free wurtzite phase (positive is tensile). Its height is free. The cations are in one fixed quasi-random arrangement. Coordinations are Hoppe's effective ones, with their weighted bond lengths. The layered structure is the wurtzite's own cell, relaxed with each column's mean buckling held at zero, so it needn't be a minimum. Two cells' levels are lined up by the mean electrostatic potential at their N atoms. There is no vibrational, surface or interface energy.", "known_errors": ["The checks against measurements give mean differences, for r²SCAN+rVV10 unless another method is named. Our marks were set beforehand. A value's is in brackets, and changes between compositions or stresses have to be within 50% of their size, with 80% going the right way.", "The lattice constant a, against AlScN and GaScN films: 0.8% off on 13 values (mark 1%); the changes are 31% off; 9 of 9 go the right way. This met our marks.", "The ratio c/a, against AlScN, AlBN, GaScN and ZnMgO films: 0.9% off on 20 values (mark 1.5%); the changes are 33% off; 12 of 12 go the right way. This met our marks.", "The HSE06 gap, against AlScN, AlBN, AlYN and ZnMgO films: 12% off on 13 values (mark 10%); the changes are 39% off; 7 of 8 go the right way. This missed our marks.", "The dopant's share past which rock salt is lower than wurtzite, against where it first appears in films: 33% off on 4 values (mark 25%). This missed our marks. It's 49% against 35 to 40% in AlScN, 37% against 58% in ZnMgO, and 19% against 30% in AlCrN.", "Other dopants weren't checked, nor the effects of vacancies or strain.", "VASP's r²SCAN+rVV10 differs by 1% on 7 energies (of 339 meV per formula unit on average).", "In undoped crystals, on 33 energies (of 350 meV per formula unit on average), the differences from the RPA are 3% for r²SCAN+rVV10, 5% for r²SCAN, 9% for PBEsol, 6% for LDA and 4% for HSE06.", "A doped cell's stress-free phases are searched twice, the second time harder. So a lower form may remain.", "Another quasi-random arrangement of the dopants changed 36 energies between phases by 5% on average, and 27 meV per formula unit at most."], "energy_over_the_wurtzite_phase_meV_per_formula_unit": {"layered hexagonal (held flat)": {"r²SCAN+rVV10": 232.6, "r²SCAN": 241.2, "PBEsol": 192.7, "LDA": 189.0, "HSE06": 231.9, "methods_agree_on_the_sign": "yes"}}, "lowest_of_these": {"r²SCAN+rVV10": "wurtzite", "r²SCAN": "wurtzite", "PBEsol": "wurtzite", "LDA": "wurtzite", "HSE06": "wurtzite"}, "changes": {"from": "AlN with Ca on 8.33% of the cation sites and Ti on 8.33% of the cation sites, as a (0001) film at 0% biaxial strain", "the layered hexagonal (held flat) phase's energy over the wurtzite phase's, in meV per formula unit": {"r²SCAN+rVV10": -134.1, "r²SCAN": -131.9, "PBEsol": -129.3, "LDA": -134.6, "HSE06": -132.1, "methods_agree_on_the_sign": "yes"}, "the wurtzite phase's gap, in eV": {"r²SCAN+rVV10": -0.02, "r²SCAN": -0.02, "PBEsol": -0.01, "LDA": -0.02, "HSE06": -0.01, "methods_agree_on_the_sign": "too close to tell"}, "the wurtzite phase's last filled and first empty levels, in eV": {"HSE06": [0.03, 0.03]}}, "phases": {"wurtzite": {"search": "PET-MAD relaxed 17 starts, of which 17 kept this phase, and r²SCAN+rVV10 refined 1.", "r²SCAN+rVV10": {"a_A": 3.244, "c_A": 4.936, "c_over_a": 1.522, "mean_u": 0.3928, "least_and_most_buckling_of_a_column_A": [0.26, 0.61], "volume_per_cation_site_A3": 22.49, "by_element": {"Al": {"coordination": 3.9, "bond_A": 1.912, "bader_charge_e": 2.49}, "Ca": {"coordination": 4.1, "bond_A": 2.265, "bader_charge_e": 1.44}, "Ti": {"coordination": 4.0, "bond_A": 1.952, "bader_charge_e": 2.05}, "N": {"coordination": 3.7, "bond_A": 1.921, "bader_charge_e": -2.37}}, "mean_stress_in_the_plane_GPa": 7.1}, "r²SCAN": {"a_A": 3.248, "c_A": 4.946}, "PBEsol": {"a_A": 3.251, "c_A": 4.929}, "LDA": {"a_A": 3.225, "c_A": 4.884}, "gap_eV": {"r²SCAN+rVV10": 1.97, "r²SCAN": 1.97, "PBEsol": 1.72, "LDA": 1.69, "HSE06": 2.95}}, "layered hexagonal (held flat)": {"r²SCAN+rVV10": {"a_A": 3.244, "c_A": 4.375, "c_over_a": 1.349, "mean_u": 0.5, "least_and_most_buckling_of_a_column_A": [0.0, 0.0], "volume_per_cation_site_A3": 19.93, "by_element": {"Al": {"coordination": 3.9, "bond_A": 1.886, "bader_charge_e": 2.52}, "Ca": {"coordination": 4.7, "bond_A": 2.171, "bader_charge_e": 1.36}, "Ti": {"coordination": 4.5, "bond_A": 1.952, "bader_charge_e": 2.06}, "N": {"coordination": 3.8, "bond_A": 1.902, "bader_charge_e": -2.38}}, "mean_stress_in_the_plane_GPa": -17.3}, "r²SCAN": {"a_A": 3.248, "c_A": 4.387}, "PBEsol": {"a_A": 3.251, "c_A": 4.368}, "LDA": {"a_A": 3.225, "c_A": 4.322}, "gap_eV": {"r²SCAN+rVV10": 1.29, "r²SCAN": 1.3, "PBEsol": 1.01, "LDA": 0.98, "HSE06": 2.16}, "last_filled_and_first_empty_levels'_shifts_from_the_wurtzite_phase_eV": {"HSE06": [0.79, 0.0]}}}, "r²SCAN+rVV10_structure_of_the_wurtzite_phase": {"cell_A": [[9.731, 0.0, 0.0], [0.0, 11.236, 0.0], [0.0, 0.0, 9.872]], "fractional_positions": {"Al": "0.0009 0.9985 0.0005; 0.1650 0.2475 0.9969; 0.0014 0.1642 0.2501; 0.1589 0.4081 0.2517; 0.9970 0.9990 0.5024; 0.1630 0.2518 0.5022; 0.9973 0.1666 0.7499; 0.1599 0.4098 0.7486; 0.0044 0.5011 0.9961; 0.1614 0.7522 0.0053; 0.9992 0.6668 0.2557; 0.1595 0.9208 0.2502; 0.9969 0.5012 0.5059; 0.1531 0.7551 0.5021; 0.9977 0.6688 0.7508; 0.1598 0.9188 0.7568; 0.3304 0.9957 0.9978; 0.5009 0.2554 0.0051; 0.3312 0.1721 0.2455; 0.5026 0.4090 0.2505; 0.4996 0.2465 0.4973; 0.3332 0.1577 0.7554; 0.3294 0.4951 0.0170; 0.4987 0.7476 0.0041; 0.5072 0.9244 0.2554; 0.5107 0.7541 0.5004; 0.4983 0.9139 0.7527; 0.8326 0.2551 0.9941; 0.6668 0.1627 0.2558; 0.6717 0.9976 0.5061; 0.8348 0.2466 0.5011; 0.6659 0.1683 0.7452; 0.8378 0.4197 0.7522; 0.6661 0.5010 0.9994; 0.8416 0.7493 0.9977; 0.8342 0.9229 0.2569; 0.6750 0.5018 0.5022; 0.8378 0.7530 0.5041; 0.6772 0.6719 0.7505; 0.8420 0.9145 0.7500", "Ca": "0.3312 0.0054 0.4923; 0.5025 0.4092 0.7432; 0.3317 0.6681 0.7523; 0.6684 0.0038 0.9821", "Ti": "0.3289 0.6693 0.2362; 0.3266 0.4945 0.4817; 0.8371 0.4142 0.2445; 0.6721 0.6698 0.2461", "N": "0.9967 0.0032 0.1932; 0.1608 0.2494 0.1887; 0.9992 0.1659 0.4433; 0.1478 0.4141 0.4401; 0.9995 0.0055 0.6946; 0.1640 0.2457 0.6972; 0.9966 0.1672 0.9441; 0.1686 0.4158 0.9455; 0.0033 0.5020 0.1924; 0.1582 0.7520 0.1995; 0.9952 0.6617 0.4453; 0.1389 0.9070 0.4344; 0.0013 0.4996 0.6982; 0.1414 0.7630 0.6903; 0.0038 0.6629 0.9466; 0.1636 0.9152 0.9539; 0.3328 0.0009 0.2018; 0.5046 0.2468 0.1977; 0.3286 0.2008 0.4299; 0.5133 0.4173 0.4475; 0.3276 0.9939 0.7209; 0.4952 0.2186 0.6813; 0.3345 0.1683 0.9514; 0.4956 0.4236 0.9771; 0.3285 0.4918 0.2173; 0.5041 0.7540 0.2007; 0.3322 0.6735 0.4412; 0.5248 0.9077 0.4411; 0.3057 0.4855 0.6620; 0.5270 0.7571 0.6867; 0.3291 0.6612 0.9940; 0.4766 0.8987 0.9428; 0.6715 0.0021 0.2108; 0.8339 0.2487 0.1937; 0.6706 0.1664 0.4475; 0.8358 0.4148 0.4388; 0.6730 0.9994 0.7060; 0.8352 0.2549 0.6925; 0.6650 0.2010 0.9320; 0.8368 0.4223 0.9502; 0.6675 0.4994 0.1980; 0.8391 0.7528 0.1960; 0.6743 0.6648 0.4377; 0.8351 0.9159 0.4500; 0.6942 0.5139 0.6889; 0.8376 0.7509 0.6946; 0.6690 0.6670 0.9524; 0.8609 0.9022 0.9374"}}, "run_times": ["one phase's search with PET-MAD, and its r²SCAN+rVV10 relaxations in our DFT code, 2 runs (96 atoms): 167 to 256 s each on 8 vCPUs (AMD EPYC).", "one phase's r²SCAN+rVV10 relaxations in our DFT code as a clamped film, with starts and steps from PET-MAD (96 atoms): 226 s on 8 vCPUs (Intel Xeon).", "one route's r²SCAN+rVV10 relaxations and elastic bands in our DFT code, with starts and steps from PET-MAD (96 atoms): 499 s on 8 vCPUs (AMD EPYC 9755).", "r²SCAN+rVV10 single points in our DFT code, with a search for lower electronic states and Bader charges (96 atoms): 493 s on 8 vCPUs (AMD EPYC 9755).", "the phases, bands and saddle relaxed again in r²SCAN, in our DFT code, with steps from PET-MAD (96 atoms): 491 s on 8 vCPUs (AMD EPYC 9755).", "r²SCAN single points in our DFT code, with a search for lower electronic states (96 atoms): 208 s on 8 vCPUs (AMD EPYC 9755).", "the phases, bands and saddle relaxed again in PBEsol, in our DFT code, with steps from PET-MAD (96 atoms): 349 s on 8 vCPUs (AMD EPYC 9755).", "PBEsol single points in our DFT code, with a search for lower electronic states (96 atoms): 48 s on 8 vCPUs (AMD EPYC 9755).", "the phases, bands and saddle relaxed again in LDA, in our DFT code, with steps from PET-MAD (96 atoms): 232 s on 8 vCPUs (AMD EPYC 9755).", "LDA single points in our DFT code, with a search for lower electronic states (96 atoms): 40 s on 8 vCPUs (AMD EPYC 9755).", "HSE06 single points in our DFT code, with a search for lower electronic states (96 atoms): 52 s on one H100."]}